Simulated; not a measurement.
{"formula": "Ni0.667Zn2.333V2O8", "space_group": "Cmce", "property": "random alloy", "of": {"alloy": "(Ni1-xZnx)3V2O8", "x": 0.778}, "method": {"name": "r²SCAN+U (U = 2.4 eV on Ni and 1 eV on V) on a special quasirandom cell of 78 atoms, at 0 K and without the entropy of mixing; the gap is HSE06's without spin–orbit coupling, from that cell's highest filled level to its lowest empty one", "program": "The DFT code, and icet 4.0 for the arrangement", "known_error": "In our tests on 44 magnetic insulators of 3d metals, HSE06 missed the measured gap, mostly an edge of absorption, by 0.7 eV on average, and was usually too wide."}, "notes": ["The gap is that of one small arrangement, whose outermost levels may lie on a few atoms, so it can differ in a larger cell.", "In our tests two codes' mixing energies differed by up to 1.3 meV per atom, which here would be 0.03 eV in the interaction parameter.", "r²SCAN+U can choose the wrong magnetic order for an end member, or give one to a crystal that really has none.", "The cell holds only 4 Ni atoms, so it is a rough stand-in for a random alloy.", "The distances are means over each shared site's 6 nearest atoms.", "Ni is spread evenly over 2 kinds of site, though real atoms may prefer one.", "The formation energy is relative to Ni's fitted energy, hcp Zn, V's fitted energy and O₂'s fitted energy."], "structure": {"cell": {"a": 6.025, "b": 11.506, "c": 8.246}, "sites": [[{"Ni": 0.222, "Zn": 0.778}, "4a", 0, 0, 0], [{"Ni": 0.222, "Zn": 0.778}, "8e", 0.25, 0.1344, 0.25], ["V", "8f", 0, 0.1229, 0.6198], ["O", "8f", 0, -0.0005, 0.2456], ["O", "8f", 0, 0.2496, 0.2282], ["O", "16g", 0.2295, 0.1185, 0.5006]], "relaxed_in": "r²SCAN+U", "starting_structure": "one between the relaxed Ni3V2O8 and Zn3V2O8, both begun in the structure of Ni3V2O8, which is a measured one from the Crystallography Open Database"}, "values": {"band_gap_eV": 4.16, "mixing_energy_meV_per_atom": 0.3, "interaction_parameter_eV_per_shared_site": 0.008, "formation_energy_eV_per_atom": -2.043, "net_spin_moment_μB_per_atom": null, "mean_sizes_of_spin_moments_in_atomic_spheres_μB": {"Ni": 1.68}, "density_g_per_cm3": 4.9, "volume_Å3_per_atom": 10.99, "volume_above_vegards_law_percent": 0.0, "mean_nearest_neighbour_distances_Å": {"Ni–O": 2.07, "Zn–O": 2.09}}, "ground_state": {"method": "r²SCAN+U", "program": "dft", "energy_above_hull_meV_per_atom": 0}, "notes_on_the_results": {"notes": ["The cell's spins were started in the ferrimagnetic order that was found for Ni3V2O8. No other start was tried, so a lower state may exist, and a real alloy's spins may be disordered. The mixing energy is taken from each end member's own lowest state, which for Zn3V2O8 has no moments.", "The cell's net moment of 0.05 μB per atom doesn't count as a value, since it depends on how this one arrangement shares the atoms between the two directions of spin.", "The structure is the supercell's average, in Ni3V2O8's symmetry, and the atoms lie up to 0.05 Å from its sites. A learned potential took the relaxation's first steps, and DFT finished it."]}, "run_times": {"this_property": ["The learned potential PET-OMat, first guess at the structure, which DFT may not use, 2 runs (26 atoms): 10 s each on 4 vCPUs.", "r²SCAN+U single point, 11 runs (26 atoms): from 9 s (45 k-points, light settings) to 3.4 min (160 k-points, spin-polarised) on 4 vCPUs, summing to 8.0 min.", "r²SCAN+U single point, 15 runs (spin-polarised, light settings): from 10 s (26 atoms, 45 k-points) to 37 s (52 atoms, 24 k-points) on 16 vCPUs, summing to 5.0 min.", "r²SCAN+U relaxation (26 atoms, 45 k-points, spin-polarised, 6 steps): 1.9 min on 4 vCPUs (AMD EPYC 7R43).", "r²SCAN+U single point with band energies (26 atoms, 160 k-points, bands at 64 k-points, spin-polarised): 2.6 min on 4 vCPUs (Intel Xeon Platinum 8259CL).", "r²SCAN+U single point with band energies, 2 runs (26 atoms, 160 k-points, spin-polarised): 17 s (bands at 27 k-points) and 31 s (bands at 17 k-points) on 16 vCPUs.", "r²SCAN+U single point (26 atoms, 45 k-points, spin-polarised): 19 s on 4 vCPUs (AMD EPYC).", "r²SCAN+U single point, 2 runs: 36 s (26 atoms, 144 k-points) and 3.4 min (78 atoms, 48 k-points, spin-polarised) on 16 vCPUs (Intel Xeon).", "r²SCAN+U relaxation, 2 runs: 14 s (26 atoms, 45 k-points, 6 steps) and 4.4 min (78 atoms, 3×3×3 k-mesh, spin-polarised, 4 steps) on 16 vCPUs (Intel Xeon).", "r²SCAN+U single point with band energies, 5 runs: from 9 s (26 atoms, 144 k-points, bands at 20 k-points) to 9.5 min (78 atoms, 48 k-points, bands at 45 k-points, spin-polarised) on 16 vCPUs (Intel Xeon), summing to 16 min.", "The learned potential PET-OMat, relaxations of the shaken end members, with the choice of their supercell (78 atoms): 34 s on 4 vCPUs (Intel Xeon).", "icet and the learned potential PET-OMat, search for a special quasirandom structure, and its relaxation to start DFT from (78 atoms): 29 s on 4 vCPUs (Intel Xeon).", "HSE06 single point with band energies (78 atoms, 8 k-points, bands at 3 k-points, spin-polarised): 5.8 min on 32 vCPUs (Intel Xeon).", "Together these used 12 vCPU-hours.", "Its runs, timed or not, include those on its pure end members."]}}